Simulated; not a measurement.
{"formula": "BaAsN", "space_group": "C2/m", "property": "band gap", "method": {"name": "HSE06, without phonons or spin–orbit coupling", "program": "dft", "known_error": "In our tests HSE06 closed several narrow gaps, of up to 0.3 eV, and an optical one of 0.75 eV. A zero can also be false where the real crystal has a lower symmetry."}, "notes": ["The calculation keeps the crystal's symmetry, so it could miss a gap that needs orbitals or charges to order, or atoms to pair."], "structure": {"cell": {"a": 16.387, "b": 4.512, "c": 4.461, "beta": 94.96}, "sites": [["Ba", "4i", 0.1354, 0, 0.4647], ["As", "4i", 0.2883, 0, 0.0117], ["N", "4i", 0.023, 0, 0.9074]], "relaxed_in": "r²SCAN+rVV10", "starting_structure": "a calculated one from the Alexandria database"}, "values": {"band_gap_eV": 0.0}, "ground_state": {"method": "r²SCAN+rVV10", "program": "dft", "energy_above_hull_meV_per_atom": 87, "band_gap_eV": 0.0, "magnetic_order": "none"}, "run_times": {"this_property": ["HSE06 single point with band energies (6 atoms, 100 k-points, bands at 9 k-points): 16 s on 16 vCPUs (AMD EPYC)."]}}